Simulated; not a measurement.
{"formula": "Tl2U3TaO12", "space_group": "P-1", "property": "magnetic ordering temperature, exchange couplings and magnons", "method": {"name": "r²SCAN+U (U = 1 eV on uranium) fit to collinear orders' energies, with a classical Monte Carlo", "program": "The DFT code and UppASD 6.0.2", "known_error": "Our tests had too few crystals with such spins to give its error."}, "notes": ["These values belong to the calculated collinear order, which may well not be the real one, and another order would have others.", "The couplings are from the energies of collinear orders, with the relaxed crystal held. 14 runs were made, in cells of up to 36 atoms. The k-meshes have 18 points.", "The Curie–Weiss temperature is much rougher than an ordering temperature, and can have the wrong sign where couplings compete.", "With the same couplings, quantum spins S would have mean-field and Curie–Weiss temperatures (S + 1)/S times as large as these classical ones.", "With a U the couplings and magnons may still be too strong. Classical spins order too low, which can hide that in the temperature.", "An element's sites are numbered as they come in the structure.", "The remaining notes are on the crystal's structure and ground state.", "The ground state's moments on uranium are the spins alone, without the orbital moments that spin–orbit coupling brings. The real moments on uranium, and their order, may be quite different, or they may vanish.", "An order of f orbitals can distort a crystal far more here than it really does.", "In our tests on UO₂, CeO₂ and CeF₃, the gap in r²SCAN+U was about 1 to 3 eV too narrow (against the measured gaps in Chen and Kaltsoyannis, J. Phys. Chem. C 126, 11426, 2022; Lukens et al., Chemical Science, 2023; and Itoh et al., Journal of Luminescence, 2009).", "With spin–orbit coupling a gap in r²SCAN+U is usually too narrow, so it needn't be nearer the real one than the gap without.", "r²SCAN+U can choose the wrong magnetic order, or give one to a crystal that really has none."], "caution": "The crystal's structure or ground state is in some doubt; see the notes after the results.", "values": {"curie_temperature_K": null}, "structure": {"cell": {"a": 7.698, "b": 7.701, "c": 7.716, "alpha": 62.29, "beta": 61.79, "gamma": 61.74}, "sites": [["Tl", "2i", 0.0306, 0.3169, 0.3019], ["U", "1a", 0, 0, 0], ["U", "1e", 0.5, 0.5, 0], ["U", "1f", 0.5, 0, 0.5], ["Ta", "1d", 0.5, 0, 0], ["O", "2i", 0.1825, 0.6786, 0.0589], ["O", "2i", 0.1945, 0.0614, 0.668], ["O", "2i", 0.1997, 0.0597, 0.0641], ["O", "2i", 0.4287, 0.3201, 0.3055], ["O", "2i", 0.4352, 0.2971, 0.9503], ["O", "2i", 0.4398, 0.9499, 0.2964]], "relaxed_in": "r²SCAN+U (U = 1 eV on uranium)", "starting_structure": "a calculated one from the Alexandria database"}, "ground_state": {"method": "r²SCAN+U", "program": "dft", "energy_above_hull_meV_per_atom": 52, "magnetic_order": "ferromagnetic", "kind_of_order_is_decided_in_this_method": false}, "notes_on_the_results": {"notes": ["Because of the f moments of U, none of the figures below is given as a value.", "They are fitted to E = −Σ J e·e over pairs of unit vectors, so a positive J favours parallel spins. There are 6 couplings, out to 8.0 Å, which take in those of longer bonds. The fit misses the energies by 0.00 meV per spin, where those energies span 0.42 meV per spin. The spins are U1 1.0 μB, by the orders' net moments. Spin–orbit coupling is left out, and the functional describes the f moments of U badly, so what follows may be far from the truth. One of the orders lies 0.29 meV per spin below the calculated order.", "The chief couplings in meV, each with the first atom's number of such neighbours: U1–U1 −0.14 (2 at 7.70 Å), 0.00 (2 at 7.70 Å), 0.00 (2 at 7.72 Å), +0.04 (2 at 7.91 Å), +0.03 (2 at 7.91 Å), 0.00 (2 at 7.97 Å).", "All of one atom's couplings add up to: U1 −0.15 meV.", "Cooled in UppASD, the model ends in another collinear order, 0.29 meV per spin below this order. In that state the U1–U1 pairs at 7.70 Å that are parallel in this order have a mean cosine of −1.00, and the U1–U1 pairs at 7.72 Å that are parallel in this order have a mean cosine of −1.00.", "In a classical Monte Carlo (UppASD) the cooled state orders at 1.1 K, against 1.7 K in mean field. That state isn't the collinear order that was calculated. The Curie–Weiss temperature is −0.57 K for these classical spins.", "The remaining notes are on the crystal's structure and ground state.", "The crystal's relaxation moved far from the starting structure.", "The crystal's relaxation began in space group R-3m with 18 atoms in the primitive cell, and didn't keep that symmetry.", "The magnetic order is undecided, since the lowest states are too close to rank with confidence. The spins lie 7.7 Å or more apart and hardly couple, so they would be paramagnetic at all but the lowest temperatures."]}, "run_times": {"this_property": ["r²SCAN+U single point, 14 runs (36 atoms, 18 k-points, spin-polarised): 42 s to 2.6 min each on 16 vCPUs, summing to 25 min.", "UppASD, classical Heisenberg Monte Carlo temperature scan with the model's ground state (1 spin and 6 couplings per cell, supercells of some thousands of spins): 19 s on 16 vCPUs (Intel Xeon).", "Together these used 6.7 vCPU-hours."]}}